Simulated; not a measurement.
{"formula": "CuCrSnS4", "space_group": "Imma", "property": "lattice thermal conductivity", "of": {"temperature_K": 600}, "method": {"name": "the phonons' Boltzmann equation with three-phonon, four-phonon and isotope scattering but none by spins, and wave-like tunnelling between branches, on forces from r²SCAN", "program": "The DFT code, phono3py 4.13 and FourPhonon 1.3, with our own scripts for the force constants", "known_error": "In our test of r²SCAN near 300 K on 44 crystals that are bonded in three dimensions, it lay typically 13% above single crystals' measured values and 50% above polycrystals', and one in ten was off by a factor of 2. None of those was a metal or a magnet, or held hydrogen."}, "notes": ["The crystal is taken as perfectly ordered, and any mixing of its elements on one kind of site, as in a solid solution, would usually lower the conductivity, and greatly if their masses differ widely.", "The conductivity is a mean over directions, for the perfect lattice as it is at 0 K, whether or not that survives to this temperature.", "The force constants were fitted to the forces in 50 randomly displaced supercells, with Born charges found by perturbation theory with PBEsol+U, on the crystal as relaxed in that, with a U of 2.8 eV on Cr.", "The forces are those of the antiferromagnetic state that was calculated, at 0 K. Heat that the spins carry is left out, and so is their scattering of phonons. That scattering would lower the lattice's part, above all where the spins are disordered. In our test at 300 K, MnF₂, MnO and MnTe, and NiO and Fe₂O₃ with a U, came out at 0.7 to 1.4 times their measured conductivities, but Cr₂O₃ at 3.4 times.", "The strongest bonds set the cubic forces' share, which says little of a loosely held atom.", "The carriers' medians are weighted by the heat that each mode carries, and that of the free path needn't be the product of the other two. These medians follow whichever modes still carry the heat, so more scattering can raise them.", "Branches are counted from the lowest at each wavevector.", "The phonons' mesh has 630 wavevectors, and a listed mode's share of the heat is that of all its equivalent wavevectors together. The modes nearest Γ also stand for the longer waves that the mesh misses, so their shares, and those of the lowest frequencies, depend on the mesh.", "Tunnelling between branches is in the conductivity, and is left out of the shares of the heat and of the medians.", "An element's sites are numbered in the order in which the structure lists them.", "The heat capacity and the diffusivity too are the vibrations' alone.", "Wavevectors q are in the reciprocal axes of the conventional cell.", "The values leave out spin–orbit coupling.", "The remaining notes are on the crystal's structure and ground state.", "r²SCAN can choose the wrong magnetic order, or give one to a crystal that really has none."], "caution": "The crystal's structure or ground state is in some doubt; see the notes after the results.", "structure": {"cell": {"a": 7.147, "b": 7.283, "c": 10.155}, "sites": [["Cu", "4e", 0, 0.25, 0.6331], ["Cr", "4c", 0.25, 0.25, 0.25], ["Sn", "4a", 0, 0, 0], ["S", "8h", 0, 0.0213, 0.25], ["S", "8i", 0.2487, 0.25, 0.4891]], "relaxed_in": "r²SCAN", "starting_structure": "a calculated one from the Materials Project"}, "values": {"conductivity_W_per_m_K": 4.0, "conductivity_by_axis_W_per_m_K": {"a": 4.2, "b": 3.9, "c": 3.8}, "isotopically_pure_conductivity_W_per_m_K": 4.0, "conductivity_in_100_nm_grains_W_per_m_K": 2.2, "conductivity_by_axis_within_one_100_nm_grain_W_per_m_K": {"a": 2.4, "b": 2.3, "c": 2.0}, "frequency_below_which_heat_is_carried_in_100_nm_grains_cm-1": {"50%": 54, "90%": 143}, "percent_of_heat_by_the_lowest_three_branches_in_100_nm_grains": 78, "lattice_thermal_diffusivity_mm2_per_s": 1.9, "isochoric_heat_capacity_MJ_per_m3_K": 2.13, "heat_carriers": {"median_free_path_nm": 86, "median_speed_km_per_s": 2.9, "median_lifetime_ps": 23, "percent_of_heat_capacity_that_carries_half_the_heat": 0.31}, "frequency_below_which_heat_is_carried_cm-1": {"50%": 42, "90%": 98}, "percent_of_heat_by_frequency_cm-1": {"0 to 20": 7, "20 to 40": 40, "40 to 60": 29, "60 to 80": 12, "80 to 100": 2, "100 to 120": 2, "120 to 140": 2, "140 to 160": 2, "over 160": 4}, "percent_of_heat_by_branch": {"1": 31, "2": 38, "3": 20, "4": 1, "5": 1, "6": 0, "7 to 42": 10}, "modes_that_carry_the_most_heat": [{"branch": 2, "at": "q = (0, 0, 1/5)", "equivalent_wavevectors": 2, "frequency_cm-1": 23, "speed_km_per_s": 3.3, "lifetime_ps": 130, "percent_of_heat": 3.8}, {"branch": 3, "at": "q = (1/9, 0, 0)", "equivalent_wavevectors": 2, "frequency_cm-1": 29, "speed_km_per_s": 5.5, "lifetime_ps": 58, "percent_of_heat": 3.4}, {"branch": 2, "at": "q = (1/9, 0, 0)", "equivalent_wavevectors": 2, "frequency_cm-1": 18, "speed_km_per_s": 3.4, "lifetime_ps": 150, "percent_of_heat": 3.4}, {"branch": 1, "at": "q = (1/9, 1/7, 0)", "equivalent_wavevectors": 4, "frequency_cm-1": 28, "speed_km_per_s": 3.2, "lifetime_ps": 69, "percent_of_heat": 3.1}, {"branch": 2, "at": "q = (0, 1/7, 0)", "equivalent_wavevectors": 2, "frequency_cm-1": 22, "speed_km_per_s": 3.4, "lifetime_ps": 100, "percent_of_heat": 3.1}, {"branch": 2, "at": "q = (1/9, 1/7, 1/5)", "equivalent_wavevectors": 8, "frequency_cm-1": 36, "speed_km_per_s": 3.2, "lifetime_ps": 38, "percent_of_heat": 3.0}, {"branch": 2, "at": "q = (1/9, 1/7, 0)", "equivalent_wavevectors": 4, "frequency_cm-1": 28, "speed_km_per_s": 3.2, "lifetime_ps": 60, "percent_of_heat": 2.7}, {"branch": 2, "at": "q = (1/9, 0, 1/5)", "equivalent_wavevectors": 4, "frequency_cm-1": 26, "speed_km_per_s": 3.0, "lifetime_ps": 67, "percent_of_heat": 2.6}], "heat_capacity_weighted_anharmonic_linewidth_percent_of_frequency": 3.2, "cubic_forces_at_classical_thermal_displacements_percent_of_harmonic": 24, "four_phonon_percent_of_heat_carrying_phonons_scattering": 14, "tunnelling_percent_of_conductivity": 6}, "ground_state": {"method": "r²SCAN", "program": "dft", "energy_above_hull_meV_per_atom": 0, "magnetic_order": "antiferromagnetic"}, "notes_on_the_results": {"notes": ["The conductivity would be 16% higher without four-phonon scattering, and unchanged in the relaxation-time approximation.", "Our own correction for the longest sound waves, which phono3py's mesh samples poorly, gives 17% of the conductivity.", "The grains' walls are taken to scatter every phonon. The conductivity in grains includes 0.24 W/(m K) of tunnelling, which was calculated again with the walls' scattering added to the modes' widths. The values by axis within one grain include tunnelling.", "Tunnelling isn't calculated again for the mean values without four-phonon scattering and with one isotope of each element, but is held at 0.24 W/(m K).", "By the fitted force constants, the lowest optical mode at Γ is 76 cm⁻¹, moving the atoms mostly along a, with 82% of its kinetic energy on Sn and 15% on S (13% on S2); and the lowest mode of the waves that double the cell, at q = (1/2, 0, 1/2), is 58 cm⁻¹, moving the atoms mostly along b, with 66% of its kinetic energy on Sn and 23% on S (18% on S2). A mode can be low because its atoms are heavy, so these shares needn't show which atom is held most loosely.", "A separate calculation of its harmonic spectrum, by frozen waves, found no imaginary mode at its own wavevectors.", "The remaining notes are on the crystal's structure and ground state.", "Without a U, the gap in r²SCAN of a compound with moments on an open d shell can be several times too narrow."]}, "run_times": {"this_property": ["Drawing of randomly displaced supercells: 2 s on 4 vCPUs (AMD EPYC).", "r²SCAN single point, 54 runs (spin-polarised): from 22 s (84 atoms, 4 k-points) to 3.5 min (140 atoms, 12 k-points) on 16 vCPUs, summing to 66 min.", "PBEsol+U single point, 6 runs (28 atoms, 24 k-points, spin-polarised): 22 to 27 s each on 4 vCPUs (AMD EPYC), summing to 2.5 min.", "PBEsol+U single point, 2 runs (28 atoms, spin-polarised): 21 s (90 k-points) and 28 s (128 k-points) on 16 vCPUs (AMD EPYC).", "PBEsol+U search for the lowest filling of the orbitals (28 atoms, 4 k-points, spin-polarised, light settings): 11 s on 4 vCPUs (AMD EPYC).", "PBEsol+U relaxation (28 atoms, 36 k-points, spin-polarised, 5 steps): 19 s on 16 vCPUs (AMD EPYC).", "PBEsol+U single point with band energies, 2 runs (28 atoms, 90 k-points, spin-polarised): 28 s (bands at 5 k-points) and 50 s (bands at 70 k-points) on 16 vCPUs (AMD EPYC).", "PBEsol+U DFPT permittivity and Born charges with their ground state (28 atoms, 90 k-points, 224-point k-mesh for the density and further k-points of its own for the field's response, spin-polarised): 12 min on 32 vCPUs (Intel Xeon).", "phono3py and FourPhonon, phonon Boltzmann transport with three-phonon scattering and randomly sampled four-phonon processes, after a fit of force constants to given forces (14 atoms, 630 three-phonon q-points): 4.2 min on 16 vCPUs (AMD EPYC).", "Together these used 26 vCPU-hours."]}}